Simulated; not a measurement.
{"formula": "Co3TeO6", "space_group": "R3", "property": "electric field gradients and quadrupole couplings", "method": {"name": "r²SCAN+U (U = 2.3 eV on Co)", "program": "dft", "known_error": "In our tests on 74 crystals, none a known magnet or with a U, 83 quadrupole couplings lay typically 10% from the measured ones, but small ones can be far off, and in four salts with nearly degenerate d orbitals Fe's Mössbauer splittings were mostly 1.6 to 3 times too large."}, "notes": ["The gradients are for atoms at rest. Vzz is the tensor's principal value of largest size. A coupling is the size of eQVzz/h, for the isotope's tabulated quadrupole moment Q (Stone, IAEA, INDC(NDS)-0833, 2021). A site's number counts its element's sites in the structure's order.", "Spin–orbit coupling is left out, which can move the gradients at and beside Te. In our tests it moved some heavy elements' by next to nothing, and Bi's in Bi₂Se₃ by over half.", "The gradients are those of the magnetic state, whose order, uneven filling of the orbitals or slight distortion can give a site a gradient or an asymmetry that the structure's symmetry forbids. Where it makes a site's atoms differ, the largest is given. An NQR line leaves out the hyperfine field of that order, which would split it.", "The remaining notes are on the crystal's structure and ground state.", "In our tests on oxides, the gap in r²SCAN with a U missed measured ones by 0.5 eV on average, and was about as often too wide as too narrow.", "r²SCAN+U can choose the wrong magnetic order, or give one to a crystal that really has none."], "caution": "The crystal's structure or ground state is in some doubt; see the notes after the results.", "values": {"sites": {"Co1": {"Vzz_1e21_V_per_m2": 9.45, "asymmetry": 0.0, "Vzz_axis": "along c", "isotope": "59Co", "quadrupole_coupling_size_MHz": 96.0, "highest_NQR_line_MHz": 20.6}, "Co2": {"Vzz_1e21_V_per_m2": 9.26, "asymmetry": 0.0, "Vzz_axis": "along c", "isotope": "59Co", "quadrupole_coupling_size_MHz": 94.0, "highest_NQR_line_MHz": 20.1}, "Co3": {"Vzz_1e21_V_per_m2": 9.38, "asymmetry": 0.0, "Vzz_axis": "along c", "isotope": "59Co", "quadrupole_coupling_size_MHz": 95.2, "highest_NQR_line_MHz": 20.4}, "Te": {"Vzz_1e21_V_per_m2": 0.49, "asymmetry": 0.0}, "O1": {"Vzz_1e21_V_per_m2": 11.3, "asymmetry": 0.37, "isotope": "17O", "quadrupole_coupling_size_MHz": 6.97, "highest_NQR_line_MHz": 2.04}, "O2": {"Vzz_1e21_V_per_m2": 9.39, "asymmetry": 0.5, "isotope": "17O", "quadrupole_coupling_size_MHz": 5.81, "highest_NQR_line_MHz": 1.67}}}, "structure": {"cell": {"a": 5.208, "c": 13.8}, "sites": [["Co", "3a", 0, 0, 0], ["Co", "3a", 0, 0, 0.2141], ["Co", "3a", 0, 0, 0.4925], ["Te", "3a", 0, 0, 0.7029], ["O", "9b", 0.033, 0.3347, 0.7736], ["O", "9b", 0.0468, 0.6756, 0.2802]], "relaxed_in": "r²SCAN+U (U = 2.3 eV on Co)", "starting_structure": "a calculated one from the Open Quantum Materials Database"}, "ground_state": {"method": "r²SCAN+U", "program": "dft", "energy_above_hull_meV_per_atom": 7, "magnetic_order": "antiferromagnetic", "kind_of_order_is_decided_in_this_method": false}, "notes_on_the_results": {"notes": ["By Löwdin's projections, Co1's d orbitals hold 7.24 electrons, and dxy + dx²−y² − (dxz + dyz)/2 − dz² is +0.22, with z along the axis of Vzz; Co2's d orbitals hold 7.22 electrons, and dxy + dx²−y² − (dxz + dyz)/2 − dz² is +0.30, with z along the axis of Vzz; Co3's d orbitals hold 7.23 electrons, and dxy + dx²−y² − (dxz + dyz)/2 − dz² is +0.25, with z along the axis of Vzz. These counts move charge from anions to cations, so they compare only between sites with like neighbours, and to about 0.03 electron. A positive imbalance makes Vzz more positive, but uneven p orbitals, which aren't counted, often outweigh it.", "The remaining notes are on the crystal's structure and ground state.", "The crystal lies 7 meV per atom above another structure of this formula, a measured one (COD 2015468) in space group C2/c.", "The magnetic order is undecided, since the lowest states are too close to rank with confidence.", "The gap depends on the order: in r²SCAN+U and on the same k-points, another state, with a net moment of 3.0 μB per formula unit, has a gap that is 0.21 eV narrower.", "The electrons with a U may settle in several states, and this is the lowest that a search found in this cell."]}, "run_times": {"this_property": ["r²SCAN+U single point with electric field gradients (20 atoms, 196 k-points, spin-polarised): 27 s on 16 vCPUs (AMD EPYC).", "r²SCAN+U single point (20 atoms, 196 k-points, spin-polarised): 29 s on 16 vCPUs (AMD EPYC).", "Together these used 15 vCPU-minutes."]}}